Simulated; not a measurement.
{"material": "Ba(110) on HfC(001) (rock salt structure)", "family": "metal films on conducting carbides and nitrides", "design": {"metal": "Ba(110)", "substrate": "HfC(001)"}, "interface": "Ba(110) on HfC(001) (rock salt structure)", "metal_structure": "bcc", "model": "A clean film on a clean face, at 0 K. It is strained to a common cell with at least six of its atoms to a layer, and never to a smaller one or a multiple of that, even where the two lattices match, so it usually meets the face at many different sites. The work of adhesion is the work to part them, or twice the metal's surface energy if that is less. The contact angle follows from it by the Young–Dupré equation.", "method": "r²SCAN+rVV10 with PAW at 450 eV, in the DFT code. The learned potential PET-MAD searched for the face's reconstruction and the film's placing, and DFT relaxed the lowest that it found, with the ceramic's lower half held and the film's outer layers rigid. There is no dipole correction. Each material's crystal and surface energy, and an insulator's band edges, were calculated once beforehand, and aren't among this design's timed runs.", "check_against_measurements": {"summary": "The work of adhesion was compared with published wetting, mostly read at second hand (Samsonov 1980, Xiao 1996, Nicholas 1998, Frage 2002, and others). Nearly all is of liquid drops, whose works were divided by 0.78, the median ratio of the liquids' measured tensions to the calculated surface energies. Only six pairs on these crystals were scored, too few for a verdict. Changes between Ag, Cu, Co and Ni on TiN were 0.89 J/m² off, against 1.68 for predicting none. The one change of substrate was 2.7 J/m² off, against a single doubtful angle for Co on ZrN, so the least change is supported only for a change of metal. On TiN and TiC, Ag, Cu, Co and Sn came out 0.5 to 1.2 J/m² too high. Pairs that reacted in the laboratory or were disputed were left out, though some are allowed here, such as Co on TiC. The angle was not scored, and the height is unchecked. Those six are all on the rock salt structure. Two that were found later, Cu on Mo₂C and Ag on Ti₂SnC, were missed by 0.1 and 0.2 J/m². The second was calculated to wet fully, so its value is just twice silver's surface energy. The other structures are unchecked, as are films of Sb, Bi and compounds.", "properties": {"work of adhesion": {"bar": "missed, with an error in a change of 1.30 J/m² where at most 0.45 was allowed, on 4 independent changes where 8 were needed", "least_change_taken_as_resolved": "1.5 J/m²"}}}, "work_of_adhesion_J_per_m2": 0.8, "work_to_part_J_per_m2": 1.18, "work_to_part_before_sides_relax_J_per_m2": 1.31, "work_to_part_by_PET_MAD_J_per_m2": 1.07, "given_back_as_sides_relax_J_per_m2": {"film": 0.03, "ceramic": 0.1}, "contact_angle_degrees": 0, "metal_surface_energy_J_per_m2": 0.4, "ceramic_surface_energy_mean_of_both_faces_J_per_m2": 2.18, "first_layer_above_highest_ceramic_atom_angstrom": 2.81, "first_layer_to_nearest_ceramic_atom": {"Ba–C": {"least_angstrom": 2.86, "mean_angstrom": 3.05, "film_atoms": 6, "film_atoms_near_the_least": 5, "near_means_within_angstrom": 0.35}, "Ba–Hf": {"least_angstrom": 3.18, "mean_angstrom": 3.38, "film_atoms": 6, "film_atoms_near_the_least": 4, "near_means_within_angstrom": 0.35}}, "in_the_top_angstrom_of_a_cell_of_the_bare_face": "1 C and 1 Hf", "area_angstrom2": 107.2, "film_principal_strains": [0.0335, -0.0256], "angle_as_laid_between_film_shortest_in_plane_bond_and_face_shortest_repeat_degrees": 7.1, "k_mesh": [4, 2, 1], "structure_relaxed_by_PET_MAD": {"cell_angstrom": [[3.274, 6.548, 0.0], [-13.096, 6.548, 0.0], [0.0, 0.0, 31.645]], "elements": ["C", "C", "C", "C", "C", "C", "C", "C", "C", "C", "Hf", "Hf", "Hf", "Hf", "Hf", "Hf", "Hf", "Hf", "Hf", "Hf", "C", "C", "C", "C", "C", "C", "C", "C", "C", "C", "Hf", "Hf", "Hf", "Hf", "Hf", "Hf", "Hf", "Hf", "Hf", "Hf", "C", "C", "C", "C", "C", "C", "C", "C", "C", "C", "Hf", "Hf", "Hf", "Hf", "Hf", "Hf", "Hf", "Hf", "Hf", "Hf", "C", "C", "C", "C", "C", "C", "C", "C", "C", "C", "Hf", "Hf", "Hf", "Hf", "Hf", "Hf", "Hf", "Hf", "Hf", "Hf", "Ba", "Ba", "Ba", "Ba", "Ba", "Ba", "Ba", "Ba", "Ba", "Ba", "Ba", "Ba", "Ba", "Ba", "Ba", "Ba", "Ba", "Ba", "Ba", "Ba", "Ba", "Ba", "Ba", "Ba"], "positions_angstrom": [[-8.185, 8.185, 5.5], [-8.185, 11.459, 5.5], [-4.911, 4.911, 5.5], [-4.911, 8.185, 5.5], [-8.185, 4.911, 5.5], [-1.637, 4.911, 5.5], [-1.637, 8.185, 5.5], [-11.459, 8.185, 5.5], [1.637, 4.911, 5.5], [-1.637, 1.636, 5.5], [-9.822, 6.548, 5.581], [-9.822, 9.822, 5.581], [-6.548, 3.274, 5.581], [-6.548, 6.548, 5.581], [-6.548, 9.822, 5.581], [-3.274, 3.274, 5.581], [-3.274, 6.548, 5.581], [-0.0, 0.0, 5.581], [0.0, 3.274, 5.581], [-0.0, 6.548, 5.581], [-9.822, 6.548, 7.819], [-9.822, 9.822, 7.819], [-6.548, 3.274, 7.819], [-6.548, 6.548, 7.819], [-6.548, 9.822, 7.819], [-3.274, 3.274, 7.819], [-3.274, 6.548, 7.819], [0.0, 0.0, 7.819], [-0.0, 3.274, 7.819], [-0.0, 6.548, 7.819], [-8.185, 8.185, 7.819], [-8.185, 11.459, 7.819], [-4.911, 4.911, 7.819], [-4.911, 8.185, 7.819], [-8.185, 4.911, 7.819], [-1.637, 4.911, 7.819], [-1.637, 8.185, 7.819], [-11.459, 8.185, 7.819], [1.637, 4.911, 7.819], [-1.637, 1.637, 7.819], [-8.185, 8.184, 10.138], [-8.185, 11.464, 10.123], [-4.916, 4.905, 10.167], [-4.914, 8.175, 10.145], [-8.184, 4.898, 10.144], [-1.633, 4.91, 10.167], [-1.636, 8.181, 10.171], [-11.454, 8.188, 10.133], [1.643, 4.913, 10.164], [-1.634, 1.641, 10.168], [-9.807, 6.549, 10.069], [-9.82, 9.832, 10.075], [-6.543, 3.268, 10.097], [-6.553, 6.537, 10.086], [-6.548, 9.816, 10.075], [-3.275, 3.273, 10.108], [-3.269, 6.544, 10.099], [-0.011, 0.01, 10.083], [0.002, 3.285, 10.096], [0.008, 6.554, 10.106], [-9.81, 6.545, 12.486], [-9.802, 9.832, 12.534], [-6.571, 3.252, 12.573], [-6.575, 6.545, 12.537], [-6.571, 9.824, 12.503], [-3.276, 3.289, 12.559], [-3.286, 6.547, 12.55], [0.022, 0.021, 12.544], [0.024, 3.27, 12.567], [0.012, 6.548, 12.549], [-8.19, 8.191, 12.3], [-8.169, 11.487, 12.257], [-4.935, 4.914, 12.343], [-4.945, 8.167, 12.291], [-8.211, 4.884, 12.308], [-1.625, 4.914, 12.333], [-1.638, 8.181, 12.355], [-11.418, 8.184, 12.269], [1.674, 4.903, 12.346], [-1.618, 1.65, 12.349], [0.266, 6.388, 15.362], [-0.059, 10.595, 15.381], [-3.812, 8.712, 15.326], [-4.237, 12.953, 15.327], [-8.448, 10.579, 15.297], [4.01, 8.585, 15.314], [2.622, 5.36, 18.99], [2.074, 9.722, 19.086], [-1.731, 7.543, 19.044], [-2.242, 11.887, 19.046], [-6.086, 9.709, 18.992], [-6.648, 14.083, 18.943], [0.462, 6.455, 22.603], [-0.084, 10.82, 22.603], [-3.904, 8.638, 22.603], [-4.45, 13.003, 22.603], [-8.269, 10.82, 22.603], [4.281, 8.638, 22.603], [2.644, 5.363, 26.145], [2.099, 9.729, 26.145], [-1.721, 7.546, 26.145], [-2.267, 11.912, 26.145], [-6.086, 9.729, 26.145], [-6.632, 14.094, 26.145]]}, "structure_relaxed_by_DFT": {"cell_angstrom": [[3.274, 6.548, 0.0], [-13.096, 6.548, 0.0], [0.0, 0.0, 31.645]], "elements": ["C", "C", "C", "C", "C", "C", "C", "C", "C", "C", "Hf", "Hf", "Hf", "Hf", "Hf", "Hf", "Hf", "Hf", "Hf", "Hf", "C", "C", "C", "C", "C", "C", "C", "C", "C", "C", "Hf", "Hf", "Hf", "Hf", "Hf", "Hf", "Hf", "Hf", "Hf", "Hf", "C", "C", "C", "C", "C", "C", "C", "C", "C", "C", "Hf", "Hf", "Hf", "Hf", "Hf", "Hf", "Hf", "Hf", "Hf", "Hf", "C", "C", "C", "C", "C", "C", "C", "C", "C", "C", "Hf", "Hf", "Hf", "Hf", "Hf", "Hf", "Hf", "Hf", "Hf", "Hf", "Ba", "Ba", "Ba", "Ba", "Ba", "Ba", "Ba", "Ba", "Ba", "Ba", "Ba", "Ba", "Ba", "Ba", "Ba", "Ba", "Ba", "Ba", "Ba", "Ba", "Ba", "Ba", "Ba", "Ba"], "positions_angstrom": [[-8.185, 8.185, 5.5], [-8.185, 11.459, 5.5], [-4.911, 4.911, 5.5], [-4.911, 8.185, 5.5], [-8.185, 4.911, 5.5], [-1.637, 4.911, 5.5], [-1.637, 8.185, 5.5], [-11.459, 8.185, 5.5], [1.637, 4.911, 5.5], [-1.637, 1.636, 5.5], [-9.822, 6.548, 5.581], [-9.822, 9.822, 5.581], [-6.548, 3.274, 5.581], [-6.548, 6.548, 5.581], [-6.548, 9.822, 5.581], [-3.274, 3.274, 5.581], [-3.274, 6.548, 5.581], [0.0, 0.0, 5.581], [0.0, 3.274, 5.581], [0.0, 6.548, 5.581], [-9.822, 6.548, 7.819], [-9.822, 9.822, 7.819], [-6.548, 3.274, 7.819], [-6.548, 6.548, 7.819], [-6.548, 9.822, 7.819], [-3.274, 3.274, 7.819], [-3.274, 6.548, 7.819], [0.0, 0.0, 7.819], [0.0, 3.274, 7.819], [0.0, 6.548, 7.819], [-8.185, 8.185, 7.819], [-8.185, 11.459, 7.819], [-4.911, 4.911, 7.819], [-4.911, 8.185, 7.819], [-8.185, 4.911, 7.819], [-1.637, 4.911, 7.819], [-1.637, 8.185, 7.819], [-11.459, 8.185, 7.819], [1.637, 4.911, 7.819], [-1.637, 1.637, 7.819], [-8.187, 8.187, 10.131], [-8.185, 11.466, 10.117], [-4.918, 4.907, 10.16], [-4.917, 8.176, 10.14], [-8.186, 4.898, 10.136], [-1.633, 4.912, 10.158], [-1.636, 8.183, 10.165], [-11.453, 8.19, 10.127], [1.643, 4.915, 10.153], [-1.635, 1.644, 10.157], [-9.815, 6.55, 10.077], [-9.822, 9.829, 10.083], [-6.546, 3.266, 10.1], [-6.551, 6.538, 10.094], [-6.549, 9.817, 10.081], [-3.276, 3.275, 10.111], [-3.274, 6.544, 10.103], [-0.005, 0.008, 10.086], [0.002, 3.281, 10.098], [0.003, 6.552, 10.108], [-9.808, 6.544, 12.47], [-9.802, 9.835, 12.513], [-6.571, 3.252, 12.542], [-6.581, 6.541, 12.507], [-6.57, 9.824, 12.497], [-3.274, 3.284, 12.533], [-3.286, 6.543, 12.528], [0.019, 0.018, 12.51], [0.024, 3.271, 12.534], [0.016, 6.547, 12.523], [-8.193, 8.191, 12.313], [-8.175, 11.481, 12.266], [-4.938, 4.914, 12.36], [-4.942, 8.166, 12.305], [-8.208, 4.891, 12.318], [-1.625, 4.915, 12.346], [-1.635, 8.18, 12.372], [-11.43, 8.183, 12.281], [1.666, 4.909, 12.356], [-1.623, 1.648, 12.358], [0.301, 6.427, 15.366], [-0.049, 10.581, 15.392], [-3.852, 8.716, 15.353], [-4.305, 12.968, 15.333], [-8.361, 10.609, 15.313], [4.093, 8.623, 15.343], [2.631, 5.345, 19.005], [2.092, 9.71, 19.095], [-1.734, 7.541, 19.042], [-2.272, 11.893, 19.026], [-6.095, 9.723, 19.028], [-6.627, 14.092, 18.996], [0.456, 6.451, 22.619], [-0.089, 10.816, 22.619], [-3.909, 8.634, 22.619], [-4.455, 12.999, 22.619], [-8.274, 10.816, 22.619], [4.276, 8.634, 22.619], [2.639, 5.36, 26.161], [2.094, 9.725, 26.161], [-1.726, 7.542, 26.161], [-2.272, 11.908, 26.161], [-6.092, 9.725, 26.161], [-6.637, 14.09, 26.161]]}, "work_of_adhesion_is_capped": "The calculated work to part is larger than the metal's own work of cohesion, so the work of adhesion is the latter. The work to part is the interface's, and a margin of under about 0.1 J/m² doesn't settle which would break first.", "run_times": ["search of a film's placings with PET-MAD (104 atoms): 66 s on 16 vCPUs (AMD EPYC).", "r²SCAN+rVV10 relaxation of a slab, 5 runs (24 to 104 atoms): 18 to 355 s each on 16 vCPUs (AMD EPYC, Intel Xeon)."]}